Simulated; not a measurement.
{"formula": "RbMo2PoO8", "space_group": "C2/c", "property": "relaxed structure and formation energy", "method": {"name": "r²SCAN", "program": "our DFT code", "known_error": "On oxides and halides in our tests, it missed measured formation enthalpies by 0.07 eV per atom and volumes by 1% on average."}, "notes": ["A learned potential took the relaxation's first steps, and DFT finished it. No distortion of lower symmetry was looked for, except any that an order of spins or orbitals brings, so the crystal may be unstable against one.", "The values with spin–orbit coupling rest on a further run, with no atom moved and the spins started along c. All the others leave it out. In our tests on six compounds, our DFT code and VASP differed by 0.01 eV per atom on average in the coupling's effect on the formation energy.", "The hull is built from a list of measured and predicted phases of these elements, in the same method. Most of those were relaxed by a learned potential and then loosely by DFT, which in a few left the potential's cell as it was.", "In our tests the cohesive energies of 22 transition metals missed by 0.4 eV per atom on average, and a compound carries its elements' errors in proportion.", "Without spin–orbit coupling, which lowers free atoms of Tl, Pb, Bi and Po, the cohesive energy is too high.", "The density takes Po's mass number as 209.", "The states at the Fermi level are averaged over about 0.1 eV.", "A label such as O1 counts that element's sites, in the structure's order.", "Nearly all the compounds of Po from which the hull is built are copies of like elements' compounds, so a missing competing phase is likelier than usual.", "Polonium has no stable isotope, so this crystal is radioactive.", "Without a U, r²SCAN can turn an insulating oxide or halide with moments into a metal.", "r²SCAN can give a metal moments that are too large, or that the real one lacks, and can choose the wrong order."], "structure": {"cell": {"a": 10.539, "b": 10.45, "c": 7.741, "beta": 130.52}, "sites": [["Rb", "4e", 0, 0.1924, 0.25], ["Mo", "8f", 0.1903, 0.5002, 0.2329], ["Po", "4e", 0, 0.7844, 0.25], ["O", "8f", 0.0206, 0.3922, 0.9644], ["O", "8f", 0.121, 0.0714, 0.6987], ["O", "8f", 0.1872, 0.4237, 0.429], ["O", "8f", 0.2202, 0.1582, 0.1202]], "relaxed_in": "r²SCAN", "before_relaxation": {"source": "a guess, made by putting other elements into another crystal's structure, with its cell estimated from like compounds, by learned potentials and a fit to DFT's volumes", "space_group": "C2/c", "cell": {"a": 10.681, "b": 10.364, "c": 7.764, "beta": 131}, "sites": [["Rb", "4e", 0, 0.1933, 0.25], ["Mo", "8f", 0.1946, 0.4992, 0.2359], ["Po", "4e", 0, 0.7724, 0.25], ["O", "8f", 0.0219, 0.3925, 0.9662], ["O", "8f", 0.1238, 0.0728, 0.694], ["O", "8f", 0.1868, 0.4249, 0.4295], ["O", "8f", 0.2275, 0.1604, 0.1272]]}}, "values": {"formation_energy_eV_per_atom": -1.878, "energy_above_hull_meV_per_atom": 64, "cohesive_energy_eV_per_atom": 4.95, "band_gap_eV": 0.0, "states_at_fermi_level_per_eV_per_atom": 0.19, "unenhanced_sommerfeld_coefficient_mJ_per_K2_per_mol_of_atoms": 0.46, "density_g_per_cm3": 6.3, "volume_Å3_per_atom": 13.5, "magnetic_order": "ferromagnetic", "kind_of_order_is_decided_in_this_method": true, "net_moment_μB_per_formula_unit": 1.0, "formation_energy_with_spin_orbit_eV_per_atom": -1.838, "band_gap_with_spin_orbit_eV": 0.0, "states_at_fermi_level_with_spin_orbit_per_eV_per_atom": 0.3, "dimensions_of_bonding": 3, "is_polar": false, "nearest_neighbours_Å": {"Mo–O": 1.73, "Po–O": 2.17, "Rb–O": 2.81}, "neighbours": {"Rb": "12 O at 2.81 to 3.17 Å", "Mo": "6 O (5 at 1.73 to 2.03 and 1 at 2.46 Å) [MoO₆ octahedron, uneven bonds, angles 74 to 106°]", "Po": "8 O (6 at 2.17 to 2.40 and 2 at 2.76 Å)", "O1": "2 Mo at 1.99 and 2.03 Å (106° apart), 1 Po at 2.40 Å and 1 Rb at 3.15 Å", "O2": "1 Mo at 1.85 Å, 1 Po at 2.17 Å (Mo–O–Po 151°) and 2 Rb at 3.09 and 3.17 Å", "O3": "2 Mo at 1.73 and 2.46 Å (134° apart) and 2 Rb at 2.81 and 2.85 Å", "O4": "1 Mo at 1.87 Å, 2 Po at 2.31 and 2.76 Å and 1 Rb at 3.09 Å"}, "shortest_distances_of_other_pairs_Å": {"Mo–Mo": 3.21, "Mo–Po": 3.63, "Rb–Mo": 3.71, "Rb–Po": 3.88}, "lowest_mixture_of_other_formulas": [{"formula": "Rb2Mo3PoO12", "space_group": "C2/c", "share_of_atoms": 0.667, "formation_energy_eV_per_atom": -2.035, "structure_is_by_analogy": true}, {"formula": "RbMo6O17", "space_group": "P-3m1", "share_of_atoms": 0.222, "formation_energy_eV_per_atom": -2.157, "structure_is_from": "our own calculations"}, {"formula": "PoO2", "space_group": "Pbca", "share_of_atoms": 0.097, "formation_energy_eV_per_atom": -1.09, "structure_is_by_analogy": true}, {"formula": "Po", "space_group": "P3_221", "share_of_atoms": 0.014, "formation_energy_eV_per_atom": -0.033, "lies_below_the_elements_reference": true, "structure_is_by_analogy": true}], "energy_above_that_mixture_meV_per_atom": 64}, "notes_on_the_results": {"notes": ["Through its 6 O, Mo shares edges with 1 Mo and 1 Po, and corners with 2 Mo (Mo–O–Mo 134°) and 3 Po. Through its 8 O, Po shares edges with 2 Mo and 2 Po, and corners with 6 Mo. That count leaves out Rb.", "The formation energy is relative to bcc Rb, bcc Mo, simple cubic Po and O₂ molecules.", "The PoO₂ in the mixture lies 73 meV per atom below a measured form, which is in space group Fm-3m (COD 1534201).", "Another structure of this formula, one built by analogy with a form of RbPrMo₂O₈, in space group P4/nnc, lies 41 meV per atom above the crystal.", "The relaxed crystal is itself among the listed phases, one built by analogy with a form of RbTbMo₂O₈.", "Its Fermi level lies about 0.5 eV above a gap of about 2.1 eV, with 2 electrons between them for every 24 atoms.", "Spin–orbit coupling takes its largest spin moment from 0.20 to 0.04 μB."]}, "run_times": {"relaxation_and_ground_state": ["The learned potential PET-MAD, first guess at the structure, which DFT may not use (24 atoms): 8 s on 4 vCPUs (Intel Xeon).", "Our DFT code, r²SCAN single point (24 atoms, 3×3×3 k-mesh, spin-polarised): 24 s on 4 vCPUs (AMD EPYC).", "Our DFT code, r²SCAN single point, 15 runs: from 9 s (24 atoms, 100 k-points, light settings) to 3.4 min (24 atoms, 288 k-points, spin-polarised) on 16 vCPUs, summing to 13 min.", "Our DFT code, r²SCAN relaxation, 3 runs (24 atoms): from 3.4 min (5×5×5 k-mesh, 14 steps) to 8.1 min (5×5×5 k-mesh, spin-polarised, 17 steps) on 16 vCPUs, summing to 18 min.", "Our DFT code, r²SCAN single point with band energies, 3 runs (24 atoms, 288 k-points, spin-polarised): from 48 s (bands at 30 k-points) to 85 s (bands at 213 k-points) on 16 vCPUs (AMD EPYC), summing to 3.0 min.", "Our DFT code, r²SCAN single point with density of states (24 atoms, 60 k-points, 480-point k-mesh for the density of states, spin-polarised): 31 s on 16 vCPUs (AMD EPYC).", "Our DFT code, r²SCAN+SOC single point with density of states, 2 runs (24 atoms, 60 k-points, 480-point k-mesh for the density of states): 6.0 to 12 min each on 16 vCPUs.", "Our DFT code, r²SCAN+SOC single point with density of states (24 atoms, 60 k-points, 480-point k-mesh for the density of states): 7.9 min on 32 vCPUs (Intel Xeon).", "Together these used 18 vCPU-hours."]}}